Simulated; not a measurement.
{"series": "HfO2 with n Ti on cation sites, in a cell of 32 formula units, as a (001) film at +2% strain", "what_changes": "the number n", "about": "These values are gathered from the members' own records, and the series may have further members that aren't given here. A pair of members is compared in the methods that have both. The methods disagree on it if two put it in opposite orders, each by more than any stated margin, and it's otherwise too close to tell if one is within that margin. Signs are counted likewise. A percentage is null where the mean size is within the margin. Agreement between methods doesn't show that they're right.", "quantities": [{"quantity": "the monoclinic (P2₁/c) phase's energy over that of the polar phase in the film's named orientation, in meV per formula unit"}, {"quantity": "the best-oriented polar phase's energy over that of the polar phase in the film's named orientation, in meV per formula unit"}, {"quantity": "the polar phase's gap, in eV", "methods_and_checks": ["DFT, from structures that the learned potential PET-MAD proposed. Each semilocal functional has its own relaxations, and any other method is a single point on those of r²SCAN+rVV10. A film is a bulk cell, strained from its own composition's stress-free polar phase. The gap counts a defect's level. The nearest checks against measurements follow. The HSE06 gap, against a film of Hf0.5Zr0.5O2: 6% too high on 1 value (mark 10%). This met our marks."], "agreement": {"margin": 0.03, "all methods": {"on_each_pair's_order": {"agree": 3, "disagree": 0}}, "PBEsol against r²SCAN+rVV10": {"on_each_pair's_order": {"agree": 3, "disagree": 0}, "mean_difference": -0.45, "mean_absolute_difference_as_percent_of_the_mean_size": 11.5}, "LDA against r²SCAN+rVV10": {"on_each_pair's_order": {"agree": 3, "disagree": 0}, "mean_difference": -0.477, "mean_absolute_difference_as_percent_of_the_mean_size": 12.2}, "HSE06 against r²SCAN+rVV10": {"on_each_pair's_order": {"agree": 3, "disagree": 0}, "mean_difference": 1.25, "mean_absolute_difference_as_percent_of_the_mean_size": 31.9}, "r²SCAN against r²SCAN+rVV10": {"on_each_pair's_order": {"agree": 1, "disagree": 0}, "mean_difference": 0.045, "mean_absolute_difference_as_percent_of_the_mean_size": 1.1}}}, {"quantity": "the barrier to uniform reversal across the cation planes, in meV per formula unit"}, {"quantity": "the barrier on the lowest free path found, in meV per formula unit"}, {"quantity": "the polarisation that reverses by the tetragonal structure, in μC/cm²", "methods_and_checks": ["DFT, from structures that the learned potential PET-MAD proposed. Each semilocal functional has its own relaxations, and any other method is a single point on those of r²SCAN+rVV10. A film is a bulk cell, strained from its own composition's stress-free polar phase. The nearest checks against measurements follow, for r²SCAN+rVV10. The polarisation by the tetragonal route, against spontaneous ones inferred from Y-doped HfO2 films: 12% off on 3 values (mark 20%). This met our marks. That polarisation, against √3 times the remanent one of (111) HfO2 films with Ce, Y or Zr: 2.1 times as large on 5 values (mark 20%); the changes are 46% off; 2 of 2 go the right way. This missed our marks. A remanent value counts only the part of a film that is polar and switches."], "agreement": {"margin": 0.3, "all methods": {"on_each_pair's_order": {"agree": 3, "disagree": 0}}, "PBEsol against r²SCAN+rVV10": {"on_each_pair's_order": {"agree": 3, "disagree": 0}, "mean_difference": 0.9, "mean_absolute_difference_as_percent_of_the_mean_size": 2.1}, "LDA against r²SCAN+rVV10": {"on_each_pair's_order": {"agree": 3, "disagree": 0}, "mean_difference": 6.03, "mean_absolute_difference_as_percent_of_the_mean_size": 13.9}, "r²SCAN against r²SCAN+rVV10": {"on_each_pair's_order": {"agree": 1, "disagree": 0}, "mean_difference": -3.05, "mean_absolute_difference_as_percent_of_the_mean_size": 6.8}}}, {"quantity": "the polarisation that reverses across the cation planes, in μC/cm²", "methods_and_checks": ["DFT, from structures that the learned potential PET-MAD proposed. Each semilocal functional has its own relaxations, and any other method is a single point on those of r²SCAN+rVV10. A film is a bulk cell, strained from its own composition's stress-free polar phase. The nearest checks against measurements follow, for r²SCAN+rVV10. The polarisation by the tetragonal route, against spontaneous ones inferred from Y-doped HfO2 films: 12% off on 3 values (mark 20%). This met our marks. That polarisation, against √3 times the remanent one of (111) HfO2 films with Ce, Y or Zr: 2.1 times as large on 5 values (mark 20%); the changes are 46% off; 2 of 2 go the right way. This missed our marks. A remanent value counts only the part of a film that is polar and switches."], "agreement": {"margin": 0.3, "all methods": {"on_each_pair's_order": {"agree": 3, "disagree": 0}}, "PBEsol against r²SCAN+rVV10": {"on_each_pair's_order": {"agree": 3, "disagree": 0}, "mean_difference": -0.733, "mean_absolute_difference_as_percent_of_the_mean_size": 1.0}, "LDA against r²SCAN+rVV10": {"on_each_pair's_order": {"agree": 3, "disagree": 0}, "mean_difference": -3.93, "mean_absolute_difference_as_percent_of_the_mean_size": 5.3}, "r²SCAN against r²SCAN+rVV10": {"on_each_pair's_order": {"agree": 1, "disagree": 0}, "mean_difference": 2.4, "mean_absolute_difference_as_percent_of_the_mean_size": 3.3}}}]}